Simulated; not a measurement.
{"formula": "CsCoNpSe3", "space_group": "Cmcm", "property": "Bader charges", "method": {"name": "r²SCAN+rVV10, with Bader's analysis of the density", "program": "our DFT code", "known_error": "In our tests on over 100 crystals, our DFT code's and VASP's mean charges of an element differed by 0.01 e in the median, and by about 0.3 e at most, in perchlorates, where our DFT code's match a calculation with all the electrons."}, "notes": ["A Bader charge is not an oxidation state: in a salt it's usually smaller, and in an alloy it also counts how the atoms share the space.", "Our own script averages the atoms' charges, and gives any maximum of the density on a bond between two like atoms of a non-metal or metalloid to those atoms.", "The values leave out spin–orbit coupling.", "The remaining notes are on the crystal's structure and ground state.", "A partly filled 5f shell has several states in r²SCAN, and a calculation can end in one that is up to 0.1 eV per atom above the lowest, with another gap and another ranking of the magnetic orders.", "The ground state's moments on neptunium are the spins alone, without the orbital moments that spin–orbit coupling brings. The real moments on neptunium, and their order, may be quite different, or they may vanish.", "r²SCAN puts the filled 5f levels of neptunium too high and the empty ones too low, so the real gap may be much wider than r²SCAN's.", "r²SCAN+rVV10 can choose the wrong magnetic order, or give one to a crystal that really has none."], "caution": "The crystal's structure or ground state is in some doubt; see the notes after the results.", "structure": {"cell": {"a": 4.096, "b": 15.846, "c": 10.756}, "sites": [["Cs", "4c", 0, 0.2629, 0.25], ["Co", "4c", 0, 0.5395, 0.25], ["Np", "4a", 0, 0, 0], ["Se", "4c", 0, 0.947, 0.25], ["Se", "8f", 0, 0.3802, 0.5604]], "relaxed_in": "r²SCAN+rVV10", "starting_structure": "a calculated one from the Open Quantum Materials Database"}, "values": {"mean_charges_e": {"Cs": 0.8, "Co": 0.56, "Np": 1.82, "Se": -1.06}, "mean_basin_volumes_Å3": {"Cs": 36.9, "Co": 14.6, "Np": 20.2, "Se": 34.2}}, "ground_state": {"method": "r²SCAN+rVV10", "program": "our DFT code", "energy_above_hull_meV_per_atom": 0, "magnetic_order": "antiferromagnetic"}, "notes_on_the_results": {"notes": ["The remaining notes are on the crystal's structure and ground state.", "In its magnetic order, a distortion strains the crystal by up to 0.5% and shifts atoms by up to 0.02 Å, which is averaged out in the structure that is given.", "The ground state's band edges weren't searched for again with spin–orbit coupling, so its gap with that may be too wide."]}, "run_times": {"this_property": ["Our DFT code, r²SCAN+rVV10 single point with Bader charges (24 atoms, 72 k-points, spin-polarised): 15 min on 16 vCPUs (Intel Xeon)."]}}